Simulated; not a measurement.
{"formula": "Mg3MoN4", "space_group": "Pmn2_1", "property": "point defect", "of": {"defect": "Mg on Mo's site"}, "method": {"name": "DD-RSH-CAM supercell at one k-point, with the atoms held where r²SCAN left them after a search in PBEsol, and corrected for its size", "program": "VASP 6.6.1, with our DFT code for the band gap and the permittivities, and pydefect 0.10.1 for the correction", "known_error": "This sort of defect wasn't checked systematically, but donors' levels deeper than 0.1 eV were 0.4 eV from measured ones on average, and anion vacancies' 0.2 eV."}, "notes": ["Charges from +4 to −4 were calculated, in a supercell of 64 atoms whose images lie 10.3 Å apart. There, at one mean-value k-point, away from Γ, VASP relaxed 38 defect structures with PBEsol, and then, with r²SCAN, the best at each charge that the defect held. A relaxation stops, often at its first step in the second functional, once it is predicted to gain under 4 meV more in the first or 8 meV in the second, and that gain is counted. One that runs out of steps may have up to 50 meV left. The size correction (after Kumagai and Oba) uses a static permittivity of 8.6 to 10.8 by axis.", "This Mg has no valence electron left to give once the defect's charge is −4, so at +2 the further holes are on the host's atoms. Only the nearest neighbours are listed, so longer bonds may be left out.", "The remaining notes are on the crystal's structure and ground state.", "The gap in r²SCAN is typically 20 to 30% too narrow, by our tests."], "caution": "Some of these results are doubtful; see the notes after them.", "values": {"host_band_gap_eV": 5.11, "stable_charges": null, "transition_levels": [{"charges": "+3/+2", "above_valence_band_eV": 1.5, "below_conduction_band_eV": 3.61}, {"charges": "+2/+1", "above_valence_band_eV": 2.17, "below_conduction_band_eV": 2.94}, {"charges": "+1/-1", "above_valence_band_eV": null, "below_conduction_band_eV": null}, {"charges": "-1/-3", "above_valence_band_eV": 3.31, "below_conduction_band_eV": 1.8}, {"charges": "-3/-4", "above_valence_band_eV": 4.55, "below_conduction_band_eV": 0.56}]}, "structure": {"cell": {"a": 6.726, "b": 5.816, "c": 5.229}, "sites": [["Mg", "2a", 0, 0.1612, 0], ["Mg", "4b", 0.2476, 0.3309, 0.4993], ["Mo", "2a", 0, 0.8293, 0.4906], ["N", "2a", 0, 0.1351, 0.5969], ["N", "2a", 0, 0.8266, 0.1381], ["N", "4b", 0.2305, 0.6774, 0.5976]], "relaxed_in": "r²SCAN", "starting_structure": "a calculated one from the Materials Project"}, "ground_state": {"method": "r²SCAN", "program": "our DFT code", "energy_above_hull_meV_per_atom": 0, "magnetic_order": "none"}, "notes_on_the_results": {"notes": ["VASP then ran DD-RSH-CAM on eight of the defect's structures and on the perfect cell, with the atoms held. Those are the states that were stable in r²SCAN or might become so, and the hybrid hasn't tested any other charge. The valence-band top is the perfect cell's highest level, moved by r²SCAN's step from its k-point to the true top, and the gap of 5.1 eV is DD-RSH-CAM's by our DFT code. DD-RSH-CAM's share of exact exchange falls from 100% at short range to 20% at long range, which is the inverse of the crystal's electronic permittivity, and is half way between at 0.4 Å. Where a band edge is made of d levels whose shell isn't full, DD-RSH-CAM's gap can be far too wide: by 1 to 3 eV in the monoxides from MnO to NiO (Liu et al., 2020, J. Phys.: Condens. Matter 32, 015502). In our tests it is 0.7 eV too wide in TiO₂, whose shell is empty, and in LiCoO₂, whose cobalt has no moment, it is 6.5 eV where HSE06 gives 4.2.", "At a charge of 0 it was run only without spin, between two states that have spin. So a lower state there may have been missed, and the level that skips it isn't settled.", "As the Fermi level rises through the gap, the defect's charge seems to go from +3 to +2, then +1, then −1, then −3, then −4. (+3/+2) lies 1.50 eV above the valence-band top and 3.61 eV below the conduction-band bottom. (+2/+1) lies 2.17 eV above the valence-band top and 2.94 eV below the conduction-band bottom. (+1/−1) isn't settled, and came out 2.34 eV above the valence-band top and 2.77 eV below the conduction-band bottom. It takes more than one electron at once, but there the charge 0 lies 0.04 eV higher, so near that a negative U isn't shown. (−1/−3) lies 3.31 eV above the valence-band top and 1.80 eV below the conduction-band bottom. It takes more than one electron at once (negative U), and there the charge −2 lies 0.11 eV higher. (−3/−4) lies 4.55 eV above the valence-band top and 0.56 eV below the conduction-band bottom.", "Counting from the valence-band top, the study from r²SCAN's energies, in HSE06's gap of 4.3 eV, has (+3/+2) at 0.82 eV; (+2/+1) at 1.42 eV; (+1/−1) at 1.81 eV; (−1/−2) at 2.64 eV; (−2/−3) at 2.78 eV; (−3/−4) at 3.91 eV. That puts (+3/+2) 3.43 eV, (+2/+1) 2.83 eV, (+1/−1) 2.44 eV, (−1/−2) 1.61 eV, (−2/−3) 1.48 eV and (−3/−4) 0.35 eV below HSE06's conduction-band bottom.", "At a charge of −4, it has 4 N at 2.07 Å, where Mo had 4 N at 1.84 to 1.87 Å. At a charge of −3, with one unpaired electron and 63% of the atoms' spin on one N, it has 4 N at 2.02 to 2.15 Å, where Mo had 4 N at 1.84 to 1.87 Å. At a charge of −1, with one unpaired electron and 85% of the atoms' spin on two N, it has 4 N at 1.95 to 2.08 Å, where Mo had 4 N at 1.84 to 1.87 Å, and lies 0.4 Å off the site, and one N atom has moved 1.2 Å off its site, and two N have formed a bond of 1.44 Å. At a charge of +1, with one unpaired electron and 86% of the atoms' spin on two N, it has 4 N at 1.91 to 2.16 Å, where Mo had 4 N at 1.84 to 1.87 Å, and lies 0.6 Å off the site, and one N atom has moved 1.2 Å off its site, and two N have formed a bond of 1.22 Å. At a charge of +2, it has 5 N at 1.92 to 2.29 Å, where Mo had 4 N at 1.84 to 1.87 Å, and lies 1.1 Å off the site, and 2 N atoms have moved 1.1 to 1.3 Å off their sites, and two N have formed a bond of 1.32 Å.", "At a charge of +1, DD-RSH-CAM leaves a force of 2.5 eV/Å, net of any in the perfect cell, on an atom, so that state might gain up to some tenths of an eV by relaxing.", "In r²SCAN another spin lay about as low at a charge of +1. The hybrid wasn't run with that spin, so such a charge may be more stable than it seems here.", "In the study in r²SCAN, the last electron at a charge of −4 is bound hardly more deeply, if at all, than one that traps itself in the perfect crystal, which gains 0.30 eV with its self-interaction avoided. So it may belong or pass to the host, and that charge may not be stable.", "The remaining notes are on the crystal's structure and ground state.", "Learned potentials relaxed some other structures of this formula and put them higher, and DFT didn't calculate them, so one may still be lower."]}, "run_times": {"this_property": ["Our DFT code, r²SCAN DFPT permittivity and Born charges with their ground state (16 atoms, 48 k-points, further k-points of its own for the field's response): 12 s on 16 vCPUs (AMD EPYC).", "Our DFT code, RPA@r²SCAN dielectric matrix at one q-point with its ground state (16 atoms, 2 k-points, 853 empty bands, 150 eV screening cutoff): 29 s on 16 vCPUs (AMD EPYC).", "Our DFT code, DD-RSH-CAM single point (16 atoms, 36 k-points): 25 s on 16 vCPUs (AMD EPYC).", "Our DFT code, DD-RSH-CAM's screened stand-in single point with band energies (16 atoms, 36 k-points, bands at 6 k-points): 83 s on 16 vCPUs (AMD EPYC).", "Our DFT code, r²SCAN single point (16 atoms, 48 k-points): 7 s on 4 vCPUs (AMD EPYC 9R45).", "Our DFT code, HSE06 single point with band energies (16 atoms, 36 k-points, bands at 6 k-points): 66 s on 16 vCPUs (AMD EPYC).", "Our DFT code, r²SCAN single point with band energies (16 atoms, 108 k-points, bands at 4 k-points): 15 s on 4 vCPUs (AMD EPYC).", "Our DFT code, r²SCAN DFPT Γ-point phonons, permittivity and Born charges with their ground state (16 atoms, 48 k-points, further k-points of its own for the field's response): 91 s on 4 vCPUs (Intel Xeon 6975P-C).", "pydefect, finite-size charge corrections, 48 runs: 2 to 4 s each on 4 vCPUs (AMD EPYC), summing to 2.1 min.", "Its runs, timed or not, include those on the perfect crystal, and the semilocal search for the defect's structures."]}}